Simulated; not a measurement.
{"formula": "SrSnV2O8", "space_group": "C2/c", "property": "relaxed structure and formation energy", "method": {"name": "r²SCAN", "program": "dft", "known_error": "On oxides and halides in our tests, it missed measured formation enthalpies by 0.07 eV per atom and volumes by 1% on average. Its competing phases and elements may have used any of our builds. Put on one zero, their energies agreed within 0.13 meV per atom in nine of ten, but about one magnetic run in fifty ended in another state."}, "notes": ["A learned potential took the relaxation's first steps, and DFT finished it. No distortion of lower symmetry was looked for, except any that an order of spins or orbitals brings, so the crystal may be unstable against one.", "The values with spin–orbit coupling rest on a further run, with no atom moved. All the others leave it out.", "The hull is built from a list of measured and predicted phases of these elements, in the same method. Most of those were relaxed by a learned potential and then loosely by DFT, which in a few left the potential's cell as it was.", "In our tests the cohesive energies of 22 transition metals missed by 0.4 eV per atom on average, and a compound carries its elements' errors in proportion.", "A label such as O1 counts that element's sites, in the structure's order.", "Our list of phases has no other structure of this formula, so none was compared.", "In our tests on thirteen oxides of pentavalent V, the gap in r²SCAN was from 13% narrower than the measured one to 30% wider, and more often wider."], "structure": {"cell": {"a": 16.718, "b": 5.669, "c": 8.583, "beta": 118.91}, "sites": [["Sr", "4e", 0, 0.6724, 0.25], ["Sn", "4c", 0.25, 0.25, 0], ["V", "8f", 0.1404, 0.2327, 0.2611], ["O", "8f", 0.0396, 0.2804, 0.087], ["O", "8f", 0.1375, 0.0408, 0.8557], ["O", "8f", 0.1589, 0.4722, 0.4033], ["O", "8f", 0.2254, 0.2254, 0.2083]], "relaxed_in": "r²SCAN", "before_relaxation": {"source": "a guess, made by putting other elements into another crystal's structure, and relaxing or resizing it with learned potentials", "space_group": "C2/c", "cell": {"a": 16.858, "b": 5.679, "c": 8.7, "beta": 119.61}, "sites": [["Sr", "4e", 0, 0.6789, 0.25], ["Sn", "4c", 0.25, 0.25, 0], ["V", "8f", 0.1397, 0.2357, 0.2553], ["O", "8f", 0.038, 0.2803, 0.0795], ["O", "8f", 0.1382, 0.0366, 0.852], ["O", "8f", 0.1574, 0.4761, 0.3959], ["O", "8f", 0.225, 0.231, 0.2045]]}}, "values": {"formation_energy_eV_per_atom": -2.594, "energy_above_hull_meV_per_atom": 0, "cohesive_energy_eV_per_atom": 5.69, "band_gap_eV": 3.68, "gap_is_direct": false, "least_direct_gap_eV": 3.89, "density_g_per_cm3": 4.07, "volume_Å3_per_atom": 14.84, "magnetic_order": "none", "formation_energy_with_spin_orbit_eV_per_atom": -2.592, "band_gap_with_spin_orbit_eV": 3.68, "least_direct_gap_with_spin_orbit_eV": 3.89, "dimensions_of_bonding": 3, "is_polar": false, "nearest_neighbours_Å": {"V–O": 1.65, "Sn–O": 2.02, "Sr–O": 2.59}, "neighbours": {"Sr": "8 O (4 at 2.59, 2 at 2.65 and 2 at 2.87 Å)", "Sn": "6 O (2 at 2.02, 2 at 2.06 and 2 at 2.07 Å) [SnO₆ octahedron, angles 85 to 95°]", "V": "4 O at 1.65 to 1.76 Å [VO₄ tetrahedron, angles 105 to 113°]", "O1": "1 V at 1.65 Å and 2 Sr at 2.65 and 2.87 Å", "O2 and O3": "1 V at 1.75 to 1.76 Å, 1 Sn at 2.06 to 2.07 Å (V–O–Sn 124 to 136°) and 1 Sr at 2.59 Å", "O4": "1 V at 1.69 Å and 1 Sn at 2.02 Å (V–O–Sn 142°)"}, "shortest_distances_of_other_pairs_Å": {"Sn–V": 3.38, "Sr–V": 3.39, "Sr–Sn": 3.69, "V–V": 3.97}, "lowest_mixture_of_other_formulas": [{"formula": "SrV2O6", "space_group": "Pnma", "share_of_atoms": 0.75, "formation_energy_eV_per_atom": -2.821, "structure_is_from": "the Materials Project"}, {"formula": "SnO2", "space_group": "P4_2/mnm", "share_of_atoms": 0.25, "formation_energy_eV_per_atom": -1.869, "structure_is_from": "the Materials Project"}], "energy_above_that_mixture_meV_per_atom": -11}, "notes_on_the_results": {"notes": ["Through its 8 O, Sr shares edges with 2 Sr, 2 Sn and 2 V, and corners with 4 V. Through its 6 O, Sn shares edges with 2 Sr, and corners with 6 V. Through its 4 O, V shares an edge with 1 Sr, and corners with 2 Sr and 3 Sn.", "The formation energy is relative to fcc Sr (ferromagnetic in r²SCAN, unlike the real metal; the moments lower that metal by about 8 meV per Sr atom), grey Sn, bcc V and O₂ molecules.", "The relaxed crystal is itself among the listed phases, one built by analogy with a form of SrSnP₂O₈.", "No moments survive from a start with parallel spins.", "The band gap is indirect, from the zone-boundary point k = (1, 0, 0) to a point near k = (0.87, 0.37, 0.04). The least direct gap lies at a point near k = (1, 0.13, 0). Here k is in the reciprocal axes of the conventional cell."]}, "run_times": {"relaxation_and_ground_state": ["The learned potential PET-OMat, first guess at the structure, which DFT may not use (24 atoms): 11 s on 4 vCPUs (Intel Xeon).", "r²SCAN single point, 2 runs (24 atoms, 24 k-points): 9 s and 15 s (spin-polarised) on 4 vCPUs (AMD EPYC).", "r²SCAN single point (24 atoms, 120 k-points): 10 s on 16 vCPUs (AMD EPYC).", "r²SCAN relaxation (24 atoms, 24 k-points, 7 steps): 10 s on 16 vCPUs (AMD EPYC).", "r²SCAN single point with band energies, 2 runs (24 atoms, 24 k-points): 10 s (bands at 23 k-points) and 15 s (bands at 66 k-points) on 16 vCPUs (AMD EPYC).", "r²SCAN single point with band energies (24 atoms, 24 k-points, bands at 15 k-points): 14 s on 4 vCPUs (AMD EPYC).", "r²SCAN+SOC single point with band energies (24 atoms, 24 k-points, bands at 12 k-points): 21 s on 16 vCPUs (AMD EPYC).", "Together these used 21 vCPU-minutes."]}}